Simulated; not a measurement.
{"title": "First ligand exchange, on α-cristobalite SiO₂(101) with 4.9 single silanols per nm²: SiMe₃(NMe₂) binds at O–H and loses NMe₂ as HNMe₂, helped by one NH₃ from the gas, which passes the proton on", "sort": "first ligand exchange", "process": "Steps of this sort occur in an inhibitor's adsorption for area-selective deposition. These molecules and this surface are one of many combinations that were calculated for comparison, and need not be a working process.", "equation": "O–H* + SiMe₃(NMe₂) + NH₃ → O–SiMe₃* + HNMe₂ + NH₃", "notation": "A star marks what is bound to the surface. Me is methyl and NMe₂ is dimethylamido. Energies from the gas include the helping molecule's own adsorption.", "surface": "α-cristobalite SiO₂(101) with 4.9 single silanols per nm²", "molecules": ["SiMe₃(NMe₂), (dimethylamino)trimethylsilane (DMATMS)", "NH₃, ammonia", "HNMe₂, dimethylamine"], "series": [{"series": "on α-cristobalite SiO₂(101) with 4.9 single silanols per nm²: SiMe₃L binds at O–H and loses L as HL, helped by one NH₃ from the gas, which passes the proton on", "what_changes": "the ligand L", "here": "NMe₂"}, {"series": "on α-cristobalite SiO₂(101) with 4.9 single silanols per nm²: a precursor of Si binds at O–H and loses NMe₂ as HNMe₂, helped by one NH₃ from the gas, which passes the proton on", "what_changes": "the rest of the precursor", "here": "SiMe₃(NMe₂)"}, {"series": "on α-cristobalite SiO₂(101) with 4.9 single silanols per nm²: SiMe₃(NMe₂) binds at O–H and loses NMe₂ as HNMe₂, with or without a helper, whose own adsorption counts in energies from the gas", "what_changes": "the helping molecule", "here": "one NH₃ from the gas, which passes the proton on"}], "method": {"slab": "The slab was cut from the bulk crystal, with two sheets of tetrahedra. Its lowest layers are held at the bulk's places, and their cut bonds are capped with H. Its top was annealed with the learned potential PET-MAD-S 1.6, and r²SCAN+rVV10 then chose among several forms. The cell has r²SCAN+rVV10's own lattice constants. For this record DFT relaxed all but the 40 held atoms of the slab's 112 (Si₃₂H₁₆O₆₄), in a periodic cell of 12.86 by 12.86 Å at 99° (1.63 nm²) that is 27.5 Å high.", "dft": "Plane-wave PAW DFT in our DFT code, with a cutoff of 540 eV (around which the plane waves fade out), the Γ point alone, Gaussian smearing of 0.01 eV and a dipole correction. Each gas is one molecule in a box, at the same cutoff. Structures were converged on r²SCAN+rVV10's own forces, to 0.03 eV/Å unless a doubt says otherwise, by our optimiser, in which a learned potential only chooses the next point. Each energy is then a single point with a search for lower electronic states, magnetic ones included. The values in HSE06-D3(BJ), rev-vdW-DF2, RPBE and ωB97M-V are such single points on r²SCAN+rVV10's structures, and not those methods' own minima or saddles. RPBE has no dispersion term, so can put a state that dispersion binds, as it does a large adsorbed molecule, far too high.", "search": "Paths were searched with the potential PET-MAD (PET-MAD-S 1.6, learned from r²SCAN without spin), with D3(BJ) added. From 2 choices of reacting atoms it relaxed 275 poses with the bonds half made, tried to climb from 33 of them to saddles, and drove the bonds from 20 other starts, and found 29 paths, repeats included. A second learned potential made 164 further searches for saddles and relaxed 200 poses of the adsorbed gas. 9 of the lowest paths were then tried in DFT. The record gives one that runs downhill from the gas if there is one, and otherwise the lowest, preferring those without side reactions. Each saddle has a negative curvature in DFT, and was followed down on both sides. A lower path, or another reaction altogether, may exist. Any barrier between the gas and the path's start wasn't searched for in DFT.", "clusters": "A value “on a cluster” is the slab's in ωB97M-V, plus the named method's less ωB97M-V's on C5H22N2OSi2, which is cut from each structure around the reacting atoms, with H on its 3 cut bonds. A gas is its own cluster. Those runs are our DFT code's, all-electron and scalar-relativistic, with the functionals in x2c-TZVPPall with added diffuse functions, and with no counterpoise correction. CCSD(T) is on restricted Hartree–Fock orbitals, with a frozen core and frozen natural orbitals, in x2c-TZVPPall, and MP2 adds the step to x2c-QZVPPall with diffuse functions, without extrapolating. Whatever the cluster leaves out, such as most of a molecule's binding by dispersion, stays the hybrid's. As a test of the cut, the change from r²SCAN+rVV10 to ωB97M-V in the reaction energy differs by 0.03 eV between cluster and slab, or 3% of that value.", "zero_point_terms": "They are harmonic, from the vibrations of 14 atoms at and around the reacting bonds, with all the others held. Each is for r²SCAN+rVV10's own states, and needn't suit a method whose value is between others. None is given for a value whose free molecule isn't wholly among those atoms. ", "warnings": "The optimiser's points go through the program's interface for dynamics, which can warn of a trajectory's energy whenever the search jumps to an unrelated structure. A real change of electronic state at a given structure shows against its single point, and is then listed as a doubt."}, "known_errors": ["This sort of step missed our check against measurements. Against 4 measured apparent activation energies, of silanes with silica's OH and of water with Al–CH₃, with zero-point terms added, r²SCAN+rVV10 was off by 0.27 eV on average (31% of their mean size), and too low in 2. On the same structures the error was 0.26 eV (30%) in HSE06-D3(BJ), 0.28 eV (33%) in rev-vdW-DF2, 0.48 eV (56%) in RPBE. Of 5 differences over 0.3 eV between those cases, r²SCAN+rVV10 had the right sign in 3, and was off by 0.45 eV (55%) on average. One reference was measured in supercritical CO₂, and one is our slope through two measured rates. No barrier of a metal precursor, or on a nitride, was checked. As a rough test of energies, one molecule's ligand exchanges in r²SCAN+rVV10 released this share of a whole cycle's measured heat, which includes the film's condensation: 72% for Al₂O₃.", "In 97 random steps of this kind, searched with one potential, a second search with twice the tries found a path more than 0.1 eV lower, or one with no barrier, in 16, where barriers averaged 0.9 eV. Three slower ones hadn't ended, and neither search can find a mechanism that wasn't among its routes.", "On our structures, mostly of non-metals, VASP's single points repeated 133 of r²SCAN+rVV10's barriers to 0.008 eV on average (1% of their mean size), and 159 reaction energies to 0.012 eV (1%). A finer k-mesh moved such values by under 0.01 eV on average (under 1%), and by 0.17 eV at most.", "Energies are electronic ones, extrapolated to no smearing, with no zero-point, thermal or entropy terms and no spin–orbit coupling. They hold for this slab and coverage, and the slab's size wasn't varied for this case."], "doubts": ["Some of these results are doubtful; see the notes after them."], "reacting_bonds": {"site_and_mechanism": "at an OH bonded to one Si, with that group's own hydrogen, with NH₃ passing the proton on", "bonds_to_form": ["H109–N135", "H136–N127", "Si113–O105"], "bonds_to_break": ["N135–H136", "O105–H109"], "bonds_free_to_break_or_stay": ["Si113–N127"]}, "outcome": "Two saddles were found on the path. The path's largest rise is from the path's end to the products apart.", "values": [{"quantity": "barrier, for a part of the step", "definition": "The energy of saddle 1 less that of the adsorbed complex. It's the path's largest rise from a minimum to a later saddle. The path itself starts 0.33 eV above the latter, and no barrier between those two was calculated. In rev-vdW-DF2, RPBE and ωB97M-V, another of the path's saddles or minima gives a larger value, which is the one given.", "eV": {"r²SCAN+rVV10": 0.83, "CCSD(T) on a cluster": 0.79, "HSE06-D3(BJ)": 0.96, "rev-vdW-DF2": 0.95, "RPBE": 1.16, "ωB97M-V": 0.77}, "agreement": "The slab's 4 methods with dispersion span 0.19 eV, or 23% of r²SCAN+rVV10's value.", "zero_point_term_to_add_eV": {"r²SCAN+rVV10": 0.02}}, {"quantity": "saddle's energy from the gas, for a part of the step", "definition": "The energy of saddle 1 less that of the reactants apart. It's negative where the saddle lies below the gas's level. In rev-vdW-DF2, RPBE and ωB97M-V, another of the path's saddles or minima gives a larger value, which is the one given.", "eV": {"r²SCAN+rVV10": -0.82, "CCSD(T) on a cluster": -0.75, "HSE06-D3(BJ)": -0.7, "rev-vdW-DF2": -0.6, "RPBE": 0.9, "ωB97M-V": -0.77}, "agreement": "The slab's 4 methods with dispersion agree on the sign, and span 0.22 eV, or 27% of r²SCAN+rVV10's value. RPBE, without dispersion, has the opposite sign to r²SCAN+rVV10."}, {"quantity": "reverse barrier, for a part of the step", "definition": "The energy of saddle 1 less that of the path's end. It's the largest such rise on the way back from the path's end. In rev-vdW-DF2, RPBE and ωB97M-V, another of the path's saddles or minima gives a larger value, which is the one given.", "eV": {"r²SCAN+rVV10": 1.39, "CCSD(T) on a cluster": 1.37, "HSE06-D3(BJ)": 1.59, "rev-vdW-DF2": 1.49, "RPBE": 2.11, "ωB97M-V": 1.34}, "agreement": "The slab's 4 methods with dispersion span 0.25 eV, or 18% of r²SCAN+rVV10's value.", "zero_point_term_to_add_eV": {"r²SCAN+rVV10": -0.04}}, {"quantity": "largest rise", "definition": "Each method's own largest rise from one state to a later one, between the reactants and the products, among the states that it calculated. In r²SCAN+rVV10 it's from the path's end to the products apart.", "eV": {"r²SCAN+rVV10": 1.29, "CCSD(T) on a cluster": 1.19, "HSE06-D3(BJ)": 1.3, "rev-vdW-DF2": 1.26, "RPBE": 1.16, "ωB97M-V": 1.19}, "agreement": "The slab's 4 methods with dispersion span 0.11 eV, or 9% of r²SCAN+rVV10's value."}, {"quantity": "adsorption energy", "definition": "The energy of the adsorbed complex less that of the reactants apart. It's negative where the gas binds, before it reacts. Only places near the reacting sites were searched.", "eV": {"r²SCAN+rVV10": -1.64, "CCSD(T) on a cluster": -1.54, "HSE06-D3(BJ)": -1.66, "rev-vdW-DF2": -1.55, "RPBE": -0.25, "ωB97M-V": -1.54}, "agreement": "The slab's 4 methods with dispersion agree on the sign, and span 0.12 eV, or 7% of r²SCAN+rVV10's value. RPBE, without dispersion, has the same sign as r²SCAN+rVV10."}, {"quantity": "reaction energy", "definition": "The energy of the products apart less that of the reactants apart. It's negative where the step releases energy. The surface after was relaxed from this path's end, and may not be in its lowest form.", "eV": {"r²SCAN+rVV10": -0.92, "CCSD(T) on a cluster": -0.93, "HSE06-D3(BJ)": -1.0, "rev-vdW-DF2": -0.84, "RPBE": -0.72, "ωB97M-V": -0.92}, "agreement": "The slab's 4 methods with dispersion agree on the sign, and span 0.16 eV, or 17% of r²SCAN+rVV10's value. RPBE, without dispersion, has the same sign as r²SCAN+rVV10."}, {"quantity": "reaction energy to the lowest product found", "definition": "The same equation's energy, to the lowest product of a separate search over sites and conformers, which a learned potential proposed and DFT relaxed. No path to that product was calculated. This case's series take this value. Its route or site, before it relaxed: at an OH bonded to one Si, with that group's own hydrogen, with NH₃ passing the proton on. In it O98 is bonded to Si74 and Si113; Si113 is bonded to O98, C118, C122 and C114. It's the lower of the two in r²SCAN+rVV10, but in RPBE the product of the plain reaction energy lies lower.", "eV": {"r²SCAN+rVV10": -1.01, "HSE06-D3(BJ)": -1.1, "rev-vdW-DF2": -0.94, "RPBE": -0.68, "ωB97M-V": -1.03}, "agreement": "The slab's 4 methods with dispersion agree on the sign, and span 0.16 eV, or 16% of r²SCAN+rVV10's value. RPBE, without dispersion, has the same sign as r²SCAN+rVV10."}, {"quantity": "reaction energy before anything leaves", "definition": "The energy of the path's end less that of the reactants apart.", "eV": {"r²SCAN+rVV10": -2.21, "CCSD(T) on a cluster": -2.13, "HSE06-D3(BJ)": -2.3, "rev-vdW-DF2": -2.1, "RPBE": -1.21, "ωB97M-V": -2.11}, "agreement": "The slab's 4 methods with dispersion agree on the sign, and span 0.20 eV, or 9% of r²SCAN+rVV10's value. RPBE, without dispersion, has the same sign as r²SCAN+rVV10."}, {"quantity": "desorption energy of what leaves", "definition": "The energy of the products apart less that of the path's end. It includes the surface's relaxation afterwards, and no barrier to it was searched for.", "eV": {"r²SCAN+rVV10": 1.29, "CCSD(T) on a cluster": 1.19, "HSE06-D3(BJ)": 1.3, "rev-vdW-DF2": 1.26, "RPBE": 0.48, "ωB97M-V": 1.19}, "agreement": "The slab's 4 methods with dispersion agree on the sign, and span 0.11 eV, or 9% of r²SCAN+rVV10's value. RPBE, without dispersion, has the same sign as r²SCAN+rVV10."}], "notes": ["Where two minima follow each other on the path, the saddle between them wasn't located. They can differ in conformation or in bonding.", "No rate is given, since the barrier or the vibrations that were calculated don't support one."], "states": {"about": "All of these are r²SCAN+rVV10's, unless a key names another method. An atom's number is its place in the cell, and a bonded neighbour is any atom within about 1.3 times the sum of the covalent radii, which at a saddle can be a mere contact. Energies count from the surface before the step, with any arriving gas far away. An imaginary wavenumber is from DFT's curvature along a direction that the optimiser's model gave, so its size is a lower limit. Stiff vibrations are the harmonic ones above 1300 cm⁻¹, of the atoms around the reacting bonds alone. A slab's gap and edges are those of the whole thin slab at its k-points, surface states and underside included, so they aren't the material's own. Where a molecule has no bound empty level, its LUMO is a state of its box. The dipole is the whole cell's, and is positive where its positive end is on top.", "in_order": [{"state": "the surface before the step", "is": "a minimum", "lengths_Å": {"O105–H109": 0.96}, "stiff_vibrations_per_cm": [3799], "bonded_neighbours_Å": {"O105": "H109 0.96, Si81 1.63", "H109": "O105 0.96"}, "bader_charges_e": {"O105": -1.45, "H109": 0.62}, "gap_eV": {"r²SCAN+rVV10": 6.72, "HSE06-D3(BJ)": 7.77}, "band_edges_from_the_vacuum_eV": {"r²SCAN+rVV10": {"highest_filled": -8.31, "lowest_empty": -1.59}, "HSE06-D3(BJ)": {"highest_filled": -9.17, "lowest_empty": -1.4}}, "dipole_e_Å": -0.08}, {"state": "the first arriving gas", "is": "a molecule of SiC₅H₁₅N", "lengths_Å": {"Si113–N127": 1.73}, "bonded_neighbours_Å": {"Si113": "N127 1.73, C118 1.87, C114 1.87, C122 1.88", "N127": "C128 1.45, C126 1.45, Si113 1.73"}, "bader_charges_e": {"Si113": 3.02, "N127": -1.51}, "homo_lumo_gap_eV": {"r²SCAN+rVV10": 4.76, "HSE06-D3(BJ)": 5.13}}, {"state": "the second arriving gas", "is": "a molecule of NH₃", "lengths_Å": {"N135–H136": 1.01}, "stiff_vibrations_per_cm": [1670, 1671, 3475, 3592, 3594], "bonded_neighbours_Å": {"N135": "H138 1.01, H136 1.01, H137 1.01", "H136": "N135 1.01"}, "bader_charges_e": {"N135": -1.05, "H136": 0.35}, "homo_lumo_gap_eV": {"r²SCAN+rVV10": 6.23, "HSE06-D3(BJ)": 6.76}}, {"state": "the adsorbed complex", "is": "a minimum off the path, the lowest that was found with the gas whole, which may lie at another site", "energy_eV": -1.64, "lengths_Å": {"H136–N127": 3.49, "N135–H136": 1.02, "Si113–N127": 1.77, "N135–H110": 1.6, "N127–H102": 1.65}, "stiff_vibrations_per_cm": [1656, 1674, 3451, 3563, 3599, 3779], "bonded_neighbours_Å": {"H102": "O98 1.02", "H110": "O106 1.02", "Si113": "N127 1.77, C114 1.86, C122 1.86, C118 1.87", "N127": "C126 1.46, C128 1.47, Si113 1.77", "N135": "H137 1.01, H138 1.01, H136 1.02", "H136": "N135 1.02"}, "bader_charges_e": {"H102": 0.62, "H110": 0.64, "Si113": 3.0, "N127": -1.47, "N135": -1.09, "H136": 0.43, "sum over the atoms from the gas": 0.18}, "gap_eV": {"r²SCAN+rVV10": 4.85, "HSE06-D3(BJ)": 5.64}, "dipole_e_Å": 0.56}, {"state": "the path's start", "is": "a minimum", "energy_eV": -1.32, "lengths_Å": {"H109–N135": 1.52, "H136–N127": 1.98, "Si113–O105": 4.29, "N135–H136": 1.03, "O105–H109": 1.06, "Si113–N127": 1.76}}, {"state": "intermediate 1", "is": "a minimum", "energy_eV": -1.15, "lengths_Å": {"H109–N135": 1.03, "H136–N127": 1.14, "Si113–O105": 4.08, "N135–H136": 1.53, "O105–H109": 1.88, "Si113–N127": 1.85}}, {"state": "saddle 1", "is": "a saddle", "energy_eV": -0.82, "lengths_Å": {"H109–N135": 1.01, "H136–N127": 1.05, "Si113–O105": 2.32, "N135–H136": 1.84, "O105–H109": 3.23, "Si113–N127": 1.88}, "angles_deg": {"H136–N135–H109": 100, "O105–H109–N135": 98, "N135–H136–N127": 152, "Si113–N127–H136": 110, "H109–O105–Si113": 106, "N127–Si113–O105": 80}, "imaginary_wavenumber_per_cm": 62, "stiff_vibrations_per_cm": [1344, 1524, 1659, 1669, 2893, 3451, 3553, 3567], "bonded_neighbours_Å": {"O105": "Si81 1.57", "H109": "N135 1.01", "Si113": "C118 1.87, C114 1.87, C122 1.91, N127 1.88", "N127": "H136 1.05, C128 1.48, C126 1.49, Si113 1.88", "N135": "H109 1.01, H138 1.02, H137 1.02", "H136": "N127 1.05"}, "bader_charges_e": {"O105": -1.61, "H109": 0.4, "Si113": 2.98, "N127": -1.34, "N135": -1.1, "H136": 0.5}, "gap_eV": {"r²SCAN+rVV10": 5.38, "HSE06-D3(BJ)": 6.18}, "dipole_e_Å": 0.67}, {"state": "intermediate 2", "is": "a minimum", "energy_eV": -0.87, "lengths_Å": {"H109–N135": 1.01, "H136–N127": 1.05, "Si113–O105": 1.88, "N135–H136": 1.85, "O105–H109": 3.36, "Si113–N127": 1.94}}, {"state": "saddle 2", "is": "a saddle", "energy_eV": -0.82, "lengths_Å": {"H109–N135": 1.01, "H136–N127": 1.04, "Si113–O105": 1.77, "N135–H136": 1.93, "O105–H109": 3.31, "Si113–N127": 2.09}, "angles_deg": {"H136–N135–H109": 100, "O105–H109–N135": 94, "N135–H136–N127": 155, "Si113–N127–H136": 105, "H109–O105–Si113": 119, "N127–Si113–O105": 80}, "imaginary_wavenumber_per_cm": 59, "stiff_vibrations_per_cm": [1364, 1514, 1663, 1675, 3118, 3455, 3559, 3573], "bonded_neighbours_Å": {"O105": "Si81 1.58, Si113 1.77", "H109": "N135 1.01", "Si113": "O105 1.77, C114 1.89, C118 1.92, C122 1.93, N127 2.09", "N127": "H136 1.04, C128 1.48, C126 1.48, Si113 2.09", "N135": "H109 1.01, H137 1.02, H138 1.02", "H136": "N127 1.04"}, "bader_charges_e": {"O105": -1.68, "H109": 0.39, "Si113": 3.03, "N127": -1.22, "N135": -1.1, "H136": 0.46}, "gap_eV": {"r²SCAN+rVV10": 4.87, "HSE06-D3(BJ)": 5.6}, "dipole_e_Å": 0.39}, {"state": "the path's end", "is": "a minimum", "energy_eV": -2.21, "lengths_Å": {"H109–N135": 1.01, "H136–N127": 1.02, "Si113–O105": 1.66, "N135–H136": 5.41, "O105–H109": 5.79, "Si113–N127": 5.86}, "stiff_vibrations_per_cm": [1467, 1647, 1676, 3461, 3485, 3566, 3597], "bonded_neighbours_Å": {"O105": "Si81 1.61, Si113 1.66", "H109": "N135 1.01", "Si113": "O105 1.66, C118 1.86, C114 1.86, C122 1.86", "N127": "H136 1.02, C128 1.46, C126 1.47", "N135": "H109 1.01, H137 1.01, H138 1.02", "H136": "N127 1.02"}, "bader_charges_e": {"O105": -1.69, "H109": 0.37, "Si113": 3.05, "N127": -1.05, "N135": -1.09, "H136": 0.37}, "gap_eV": {"r²SCAN+rVV10": 5.23, "HSE06-D3(BJ)": 5.95}, "dipole_e_Å": 0.83}, {"state": "the surface after the step", "is": "a minimum", "lengths_Å": {"Si113–O105": 1.66}, "bonded_neighbours_Å": {"O105": "Si81 1.61, Si113 1.66", "Si113": "O105 1.66, C122 1.86, C118 1.86, C114 1.87"}, "bader_charges_e": {"O105": -1.69, "Si113": 3.05}, "gap_eV": {"r²SCAN+rVV10": 6.18, "HSE06-D3(BJ)": 6.97}, "band_edges_from_the_vacuum_eV": {"r²SCAN+rVV10": {"highest_filled": -7.34, "lowest_empty": -1.17}, "HSE06-D3(BJ)": {"highest_filled": -8.02, "lowest_empty": -1.05}}, "dipole_e_Å": 0.33}, {"state": "the first leaving gas", "is": "a molecule of C₂H₇N", "lengths_Å": {"H136–N127": 1.01}, "stiff_vibrations_per_cm": [1476, 3515], "bonded_neighbours_Å": {"N127": "H136 1.01, C126 1.45, C128 1.45", "H136": "N127 1.01"}, "bader_charges_e": {"N127": -1.03, "H136": 0.34}, "homo_lumo_gap_eV": {"r²SCAN+rVV10": 5.15, "HSE06-D3(BJ)": 5.6}}, {"state": "the second leaving gas", "is": "a molecule of NH₃", "lengths_Å": {"H109–N135": 1.01}, "stiff_vibrations_per_cm": [1670, 1671, 3475, 3593, 3593], "bonded_neighbours_Å": {"H109": "N135 1.01", "N135": "H138 1.01, H109 1.01, H137 1.01"}, "bader_charges_e": {"H109": 0.35, "N135": -1.05}, "homo_lumo_gap_eV": {"r²SCAN+rVV10": 6.23, "HSE06-D3(BJ)": 6.76}}]}, "structures": {"about": "Positions in Å of the reacting groups and the atoms that hold them, with the vacuum along +z. The slab is periodic in its plane, so two bonded atoms may be printed a cell apart. The minima and saddles are r²SCAN+rVV10's.", "the path's start": "Si81 5.02 12.21 12.75; O105 4.81 11.41 14.13; H109 5.69 11.35 14.72; Si113 5.21 14.55 17.03; C114 4.57 15.27 15.44; H115 4.76 14.63 14.58; H116 3.49 15.43 15.51; H117 5.03 16.25 15.22; C118 4.25 13.00 17.46; H119 4.26 12.30 16.62; H120 3.21 13.25 17.68; H121 4.65 12.49 18.34; C122 5.03 15.80 18.41; H123 5.35 15.40 19.37; H124 3.98 16.11 18.52; H125 5.61 16.70 18.20; C126 7.74 14.85 15.91; N127 6.89 14.10 16.82; C128 7.62 13.72 18.03; H129 7.20 15.10 15.00; H130 8.62 14.26 15.64; H131 8.11 15.79 16.36; H132 6.98 13.14 18.70; H133 7.99 14.59 18.59; H134 8.48 13.10 17.78; N135 7.02 11.42 15.44; H136 6.99 12.31 15.97; H137 7.28 10.66 16.06; H138 7.75 11.50 14.74", "saddle 1": "Si81 5.03 12.22 12.88; O105 4.78 11.60 14.30; H109 7.97 11.69 13.88; Si113 4.42 12.14 16.53; C114 3.03 13.18 15.82; H115 3.17 13.40 14.77; H116 2.10 12.61 15.94; H117 2.93 14.10 16.40; C118 4.48 10.27 16.60; H119 5.44 9.91 16.23; H120 3.72 9.83 15.96; H121 4.34 9.91 17.62; C122 4.17 12.59 18.36; H123 4.82 12.05 19.06; H124 3.14 12.29 18.61; H125 4.24 13.66 18.58; C126 6.01 14.34 15.80; N127 6.11 12.93 16.27; C128 6.99 12.86 17.47; H129 5.40 14.39 14.91; H130 7.01 14.70 15.56; H131 5.58 14.96 16.59; H132 7.04 11.83 17.82; H133 6.60 13.50 18.26; H134 7.99 13.19 17.17; N135 8.23 11.77 14.86; H136 6.65 12.40 15.55; H137 8.53 10.84 15.14; H138 9.06 12.36 14.87", "saddle 2": "Si81 5.15 12.26 12.87; O105 4.98 11.71 14.34; H109 8.26 11.78 13.90; Si113 4.34 11.84 15.99; C114 2.98 13.12 15.68; H115 2.88 13.29 14.61; H116 2.03 12.73 16.07; H117 3.18 14.06 16.19; C118 3.72 10.03 15.83; H119 4.54 9.37 16.12; H120 3.41 9.74 14.82; H121 2.90 9.79 16.52; C122 4.22 11.79 17.92; H123 4.92 11.10 18.41; H124 3.22 11.43 18.15; H125 4.33 12.77 18.39; C126 5.92 14.35 15.78; N127 6.10 12.94 16.19; C128 6.87 12.90 17.45; H129 5.34 14.40 14.86; H130 6.89 14.82 15.61; H131 5.39 14.89 16.56; H132 7.04 11.87 17.75; H133 6.34 13.42 18.24; H134 7.84 13.39 17.29; N135 8.47 11.88 14.89; H136 6.76 12.51 15.51; H137 8.80 10.97 15.20; H138 9.26 12.52 14.94", "the path's end": "Si81 5.14 12.23 12.77; O105 4.96 11.47 14.18; H109 7.73 15.99 16.51; Si113 4.84 11.87 15.78; C114 3.76 13.38 15.94; H115 4.21 14.24 15.43; H116 2.77 13.22 15.50; H117 3.63 13.65 17.00; C118 4.09 10.38 16.61; H119 4.74 9.51 16.51; H120 3.12 10.14 16.17; H121 3.94 10.55 17.68; C122 6.56 12.22 16.41; H123 7.00 13.05 15.86; H124 7.21 11.35 16.28; H125 6.55 12.48 17.47; C126 0.96 18.01 15.41; N127 1.79 16.87 15.83; C128 1.87 16.75 17.29; H129 0.97 18.08 14.32; H130 1.31 18.96 15.82; H131 -0.07 17.84 15.73; H132 2.53 15.93 17.55; H133 0.88 16.53 17.68; H134 2.23 17.67 17.77; N135 8.09 16.33 15.63; H136 2.72 17.00 15.45; H137 8.85 16.97 15.81; H138 8.50 15.54 15.13"}, "notes_on_the_results": {"doubts": ["O105–H109 and N135–H136 parted between the path's start and intermediate 1, where no saddle was located, so the saddles given are those of other parts of the step."]}, "run_times": ["search for the step's paths with the learned potential PET-MAD and D3(BJ) (138 atoms): 7,016 s on 16 vCPUs (Intel Xeon).", "first guesses at the step's saddles with the learned potential PET-MAD and D3(BJ) (138 atoms): 816 s on 16 vCPUs (AMD EPYC).", "searches for saddles and their ends with a learned potential, and not DFT, 3 runs (138 atoms): 25 to 427 s each on one shared H100.", "turning groups about their bonds, with no energies: 3 s on 4 vCPUs (AMD EPYC).", "relaxations with a learned potential, and not DFT, 2 runs (124 to 138 atoms): 32 to 61 s each on one shared H100.", "checks of the proposed structures with the learned potential PET-MAD and D3(BJ), 2 runs (138 atoms): 94 to 536 s each on 8 vCPUs (AMD EPYC).", "r²SCAN+rVV10 relaxation in our DFT code, with the learned potential PET-MAD choosing the steps, 10 runs (112 to 138 atoms): 40 to 83 s each on 16 vCPUs (AMD EPYC, Intel Xeon).", "r²SCAN+rVV10 single point in our DFT code, with a search for lower electronic states, 16 runs (112 to 138 atoms): 43 to 121 s each on 16 vCPUs (AMD EPYC).", "r²SCAN+rVV10 relaxation of a molecule in our DFT code, with the learned potential PET-MAD choosing the steps, 5 runs (4 to 22 atoms): 14 to 37 s each on 8 vCPUs (AMD EPYC, Intel Xeon).", "r²SCAN+rVV10 single point of a molecule in our DFT code, with a search for lower electronic states, 5 runs (4 to 22 atoms): 18 to 52 s each on 8 vCPUs (AMD EPYC, Intel Xeon).", "r²SCAN+rVV10 search for saddles and their ends in our DFT code, with the learned potential PET-MAD choosing the steps, 2 runs (138 atoms): 2,209 to 2,508 s each on 16 vCPUs (AMD EPYC).", "search for the lowest product with the learned potential PET-MAD and D3(BJ) (138 atoms): 761 s on 16 vCPUs (AMD EPYC).", "rev-vdW-DF2 single point in our DFT code, with a search for lower electronic states, 2 runs (112 to 124 atoms): 34 to 55 s each on 16 vCPUs (AMD EPYC).", "RPBE single point in our DFT code, with a search for lower electronic states, 2 runs (112 to 124 atoms): 28 to 29 s each on 16 vCPUs (AMD EPYC).", "HSE06-D3(BJ) single point in our DFT code, with a search for lower electronic states, 2 runs (112 to 124 atoms): 15 to 18 s each on one H200.", "ωB97M-V single point in our DFT code, with a search for lower electronic states, 2 runs (112 to 124 atoms): 24 to 29 s each on one H200.", "rev-vdW-DF2 single point of a molecule in our DFT code, with a search for lower electronic states, 4 runs (4 to 22 atoms): 10 to 30 s each on 8 vCPUs (AMD EPYC).", "RPBE single point of a molecule in our DFT code, with a search for lower electronic states, 4 runs (4 to 22 atoms): 6 to 18 s each on 8 vCPUs (AMD EPYC, Intel Xeon).", "HSE06-D3(BJ) single point of a molecule in our DFT code, with a search for lower electronic states (22 atoms): 15 s on one H200.", "ωB97M-V single point of a molecule in our DFT code, with a search for lower electronic states (22 atoms): 19 s on one H200.", "HSE06-D3(BJ) single point of a molecule in our DFT code, with a search for lower electronic states, 3 runs (4 to 10 atoms): 11 to 29 s each on 8 vCPUs (AMD EPYC).", "ωB97M-V single point of a molecule in our DFT code, with a search for lower electronic states, 3 runs (4 to 10 atoms): 31 to 106 s each on 8 vCPUs (AMD EPYC, Intel Xeon).", "rev-vdW-DF2 single points on 5 structures in our DFT code, with a search for lower electronic states (138 atoms): 607 s on 16 vCPUs (Intel Xeon).", "RPBE single points on 5 structures in our DFT code, with a search for lower electronic states (138 atoms): 131 s on 16 vCPUs (AMD EPYC).", "HSE06-D3(BJ) single points on 5 structures in our DFT code, with a search for lower electronic states (138 atoms): 61 s on one H200.", "ωB97M-V single points on 5 structures in our DFT code, with a search for lower electronic states (138 atoms): 123 s on one H200.", "r²SCAN+rVV10 force constants by finite differences in our DFT code, 6 runs (112 to 138 atoms): 117 to 1,628 s each on 16 vCPUs (AMD EPYC, Intel Xeon).", "r²SCAN+rVV10 force constants by finite differences in our DFT code, 4 runs (4 to 22 atoms): 44 to 278 s each on 8 vCPUs (AMD EPYC).", "single points of a molecule or a capped cluster in HSE06-D3(BJ), ωB97M-V, r²SCAN+rVV10, in a triple-zeta basis, in our DFT code, 10 runs (4 to 32 atoms): 3 to 87 s each on 8 vCPUs (AMD EPYC, Intel Xeon).", "CCSD(T) of a molecule or a capped cluster in a triple-zeta basis, with MP2 in a quadruple-zeta one, in our DFT code, 4 runs (4 to 10 atoms): 6 to 22 s each on 8 vCPUs (AMD EPYC).", "CCSD(T) of a molecule or a capped cluster in a triple-zeta basis, with MP2 in a quadruple-zeta one, in our DFT code, 2 runs (18 to 22 atoms): 39 to 71 s each on 16 vCPUs (AMD EPYC).", "CCSD(T) of a molecule or a capped cluster in a triple-zeta basis, with MP2 in a quadruple-zeta one, in our DFT code, 4 runs (32 atoms): 166 to 632 s each on 32 vCPUs (AMD EPYC, Intel Xeon)."]}